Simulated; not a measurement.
{"material": "amorphous Si₅₁H₄₉ at 1.983 g/cm³", "family": "covalent amorphous films", "design": {"base": "Si", "second": "H", "second_percent": 49, "third": null, "third_percent": 0, "fourth": null, "fourth_percent": 0, "packing": 98}, "nominal_atomic_percent": {"H": 49.0, "Si": 51.0}, "method": "One cell of this glass, which learned potentials quenched from the melt and DFT then relaxed. One cell's values scatter about the glass's. Springs hindered gas molecules from forming while it was hot, and where there is Si they also hinder any O from bonding to C or H. The density is an input. So fast a quench leaves far more dangling bonds than a real film has, and the composition may really crystallise or unmix. VASP then calculated the cells in r²SCAN+rVV10 at one k-point, without spin. A learned potential proposes how the ions follow a strain or a field, and directions in which it slides are pinned. That can leave one cell's modulus a fifth too high. The moduli are Voigt's averages, an upper bound. Neighbours are counted within 0.4 Å of the sum of their covalent radii but not across four-membered rings, and their means are over the atoms other than hydrogen. The mean bond length averages each kind of bond's median, and leaves out bonds to hydrogen. The formation energy is from the elements' crystals and molecules, with no correction. The electrons' responses are plain r²SCAN's. The spectrum is of independent electrons on a finer mesh, with the empty bands raised by HSE06's shift. The index is at 633 nm, from ε∞ in a finite field, with that spectrum's dispersion.", "check_against_measurements": {"summary": "Against measurements on deposited films, at their measured densities, this method's mean error, and its root-mean-square error in a change, were: Young's modulus 15% high and 31% (9 cases, and 4 with no value); index 31% high and 76% (10 cases, and 7 with no value); dielectric constant κ 4% low and 23% (13 cases, and 1 with no value). Over amorphous materials of all sorts, they were 1% high and 2% for 50 bond lengths, and 1% high and 13% for 53 coordination numbers. The index did no better than predicting no change. No formation energy or thermal conductivity was compared.", "properties": {"Young's modulus": {"bar": "missed, with an error in a change of 31%, against a bar of 22% and 143% for predicting no change", "least_change_taken_as_resolved": "37%"}, "dielectric constant κ": {"bar": "missed, with an error in a change of 23%, against a bar of 15% and 40% for predicting no change", "least_change_taken_as_resolved": "27%"}, "mean bond length": {"bar": "missed, with an error in a change of 2.7% among films, against a bar of 2% and 22% for predicting no change", "least_change_taken_as_resolved": "4%"}, "mean coordination number": {"bar": "missed, with an error in a change of 13% (15% among films), against a bar of 10% and 69% for predicting no change", "least_change_taken_as_resolved": "17%"}}, "failed": {"refractive index": "an error in a change of 76%, against a bar of 3.5% and 18% for predicting no change"}}, "atoms_in_the_cell": {"H": 74, "Si": 77}, "density_g_per_cm3": 1.983, "youngs_modulus_gpa": 70.733, "mean_coordination": 3.987, "mean_bond_length_angstrom": 2.318, "formation_energy_ev_per_atom": 0.198, "pressure_gpa": 4.861, "static_dielectric_constant": 10.771, "refractive_index": 3.305, "bulk_modulus_gpa": 52.156, "shear_modulus_gpa": 27.761, "electronic_dielectric_constant": 8.597, "hse06_gap_between_levels_at_gamma_ev": 1.266, "failures": [], "structure_from_the_learned_potential": {"cubic_cell_side_angstrom": 12.327, "positions_angstrom": {"H": [[0.43, 8.725, 1.713], [8.284, 10.001, 8.018], [6.492, 5.058, 10.339], [3.68, 3.176, 10.055], [3.544, 1.235, 10.747], [2.049, 3.632, 0.161], [7.113, 6.991, 3.68], [2.157, 6.466, 8.996], [9.382, 12.072, 0.653], [5.51, 1.803, 4.812], [0.886, 6.945, 3.27], [1.656, 5.931, 1.05], [5.679, 11.871, 8.024], [9.508, 11.324, 10.676], [6.423, 6.239, 8.479], [5.332, 9.953, 3.923], [4.449, 4.815, 8.773], [11.368, 5.827, 4.883], [10.471, 0.636, 2.662], [5.539, 4.288, 5.691], [4.582, 4.296, 11.345], [6.941, 8.192, 7.303], [10.455, 9.911, 7.102], [12.294, 0.28, 0.354], [10.573, 5.634, 0.263], [4.378, 7.213, 9.165], [9.235, 5.227, 6.19], [7.868, 2.398, 1.453], [2.048, 6.76, 4.445], [11.426, 7.877, 12.198], [0.775, 10.394, 0.484], [9.04, 1.001, 9.807], [11.762, 2.799, 2.117], [10.508, 4.659, 2.384], [8.96, 1.26, 6.637], [7.5, 11.56, 9.938], [9.054, 0.262, 4.465], [2.176, 4.036, 8.525], [7.299, 4.705, 7.247], [2.438, 3.846, 6.447], [6.231, 8.622, 5.181], [10.205, 2.064, 10.661], [10.588, 1.705, 0.663], [2.111, 4.828, 10.753], [10.297, 8.374, 8.406], [9.571, 9.935, 5.059], [7.347, 12.129, 1.847], [4.969, 6.567, 5.24], [3.753, 6.449, 3.662], [6.944, 2.515, 6.466], [9.098, 10.354, 2.141], [4.007, 2.955, 7.237], [0.373, 0.654, 2.56], [2.487, 4.575, 2.857], [8.839, 3.118, 7.89], [3.174, 2.668, 4.052], [5.29, 1.054, 6.698], [4.642, 8.483, 6.608], [2.342, 8.248, 3.104], [1.918, 1.25, 12.32], [3.768, 4.785, 4.874], [1.519, 2.182, 5.921], [0.245, 4.678, 3.238], [7.504, 0.854, 12.041], [12.309, 2.205, 11.59], [11.246, 11.0, 1.817], [0.958, 2.532, 3.898], [1.704, 0.585, 4.102], [5.929, 10.829, 5.943], [12.064, 6.487, 1.291], [0.328, 4.538, 0.603], [7.137, 6.537, 6.007], [7.728, 10.599, 4.431], [3.51, 1.275, 5.515]], "Si": [[11.916, 12.068, 5.528], [1.959, 6.852, 5.913], [6.928, 3.936, 6.042], [4.94, 1.144, 11.251], [6.793, 10.131, 11.955], [1.2, 9.215, 8.389], [6.138, 2.077, 9.469], [7.062, 9.214, 8.359], [2.864, 6.712, 0.718], [6.255, 0.844, 3.951], [12.226, 7.493, 2.341], [11.752, 5.594, 9.954], [11.858, 2.103, 8.359], [0.672, 2.097, 2.517], [2.657, 0.235, 8.134], [2.643, 8.315, 11.366], [0.648, 10.156, 4.872], [7.786, 0.491, 9.204], [4.81, 7.607, 10.702], [10.399, 0.798, 4.124], [7.014, 8.384, 10.477], [4.544, 2.059, 1.072], [7.922, 11.973, 0.489], [11.86, 11.207, 0.49], [7.102, 11.547, 5.368], [9.011, 8.938, 1.679], [3.157, 10.347, 7.631], [10.097, 8.488, 11.942], [10.198, 2.714, 11.986], [3.097, 0.305, 4.489], [10.686, 10.478, 10.962], [7.441, 3.923, 10.138], [2.294, 2.374, 0.89], [8.551, 12.16, 7.148], [9.345, 5.532, 2.727], [0.948, 1.139, 6.791], [3.48, 10.757, 1.619], [3.621, 4.01, 3.635], [4.99, 11.142, 10.941], [8.44, 4.029, 4.267], [2.987, 10.485, 5.323], [4.981, 6.082, 8.25], [9.974, 2.485, 7.178], [1.196, 7.33, 9.76], [0.394, 8.446, 6.398], [12.147, 10.882, 9.224], [9.343, 5.405, 9.57], [1.264, 4.727, 6.349], [10.616, 7.772, 7.081], [7.294, 7.625, 5.017], [4.265, 7.204, 2.508], [5.222, 10.602, 8.649], [10.063, 5.578, 7.373], [9.429, 8.471, 5.231], [0.739, 1.919, 10.352], [5.083, 9.357, 2.585], [8.144, 5.577, 0.751], [4.596, 5.661, 11.914], [10.381, 2.966, 4.942], [7.273, 2.62, 2.899], [4.423, 0.322, 2.602], [8.058, 3.422, 12.3], [2.856, 10.653, 11.655], [4.196, 7.099, 6.368], [10.129, 7.642, 3.224], [2.234, 9.712, 3.288], [2.279, 3.611, 9.932], [4.53, 1.68, 7.796], [5.985, 6.038, 1.366], [5.447, 3.86, 2.226], [8.619, 6.911, 11.163], [12.085, 4.537, 4.625], [1.576, 12.118, 10.162], [6.745, 8.525, 1.273], [10.731, 11.338, 7.368], [11.5, 4.628, 12.022], [12.005, 4.411, 7.975]]}}, "structure_relaxed_by_dft": {"cubic_cell_side_angstrom": 12.327, "positions_angstrom": {"H": [[0.241, 8.832, 1.804], [8.258, 10.089, 7.947], [6.567, 5.26, 10.172], [3.593, 3.189, 10.097], [3.51, 1.287, 10.696], [2.205, 3.799, 0.311], [7.062, 7.069, 3.626], [2.177, 6.425, 8.948], [9.405, 12.081, 0.814], [5.503, 1.728, 4.902], [0.616, 7.113, 3.486], [1.649, 5.913, 1.164], [5.686, 11.878, 7.935], [9.511, 11.412, 10.675], [6.359, 6.351, 8.406], [5.565, 9.881, 3.756], [4.535, 4.736, 8.596], [11.312, 5.806, 4.807], [10.653, 0.638, 2.676], [5.514, 4.213, 5.734], [4.579, 4.472, 11.048], [6.97, 8.213, 7.212], [10.431, 9.932, 7.046], [12.05, 0.38, 0.456], [10.64, 5.798, 0.259], [4.29, 7.014, 9.414], [9.245, 5.241, 6.121], [8.543, 1.775, 2.064], [2.088, 6.739, 4.368], [11.442, 7.992, 12.275], [0.744, 10.535, 0.553], [9.04, 1.081, 9.808], [11.787, 2.605, 1.975], [10.473, 4.555, 2.354], [8.98, 1.31, 6.57], [7.452, 11.654, 9.89], [9.119, 0.216, 4.405], [2.08, 4.021, 8.557], [7.296, 4.768, 7.24], [2.442, 3.878, 6.398], [6.204, 8.624, 5.212], [10.09, 2.256, 10.635], [10.421, 1.859, 0.617], [2.046, 4.864, 10.807], [10.281, 8.374, 8.328], [9.682, 9.906, 4.923], [7.214, 12.03, 1.824], [4.946, 6.48, 5.311], [3.829, 6.435, 3.721], [7.002, 2.518, 6.522], [8.826, 10.225, 2.122], [3.943, 2.997, 7.229], [0.596, 0.535, 2.496], [2.749, 4.44, 2.751], [8.849, 3.174, 7.871], [3.154, 2.61, 4.19], [5.298, 1.101, 6.731], [4.592, 8.493, 6.547], [2.246, 8.191, 2.985], [1.869, 1.467, 12.189], [3.904, 4.739, 4.807], [1.521, 2.233, 5.943], [0.289, 4.637, 3.194], [7.606, 1.008, 12.15], [12.155, 2.197, 11.628], [11.123, 10.925, 1.843], [0.942, 2.492, 3.846], [1.682, 0.606, 4.207], [6.049, 10.646, 6.014], [12.158, 6.518, 1.336], [0.241, 4.435, 0.593], [7.195, 6.523, 5.943], [7.856, 10.596, 4.46], [3.541, 1.159, 5.59]], "Si": [[11.966, 12.088, 5.552], [1.971, 6.844, 5.839], [6.919, 3.933, 6.076], [4.926, 1.176, 11.159], [6.917, 10.35, 11.757], [1.201, 9.208, 8.392], [6.152, 2.224, 9.456], [7.059, 9.243, 8.259], [2.861, 6.668, 0.779], [6.246, 0.756, 4.055], [12.095, 7.551, 2.373], [11.784, 5.633, 9.975], [11.855, 2.114, 8.404], [0.722, 2.01, 2.466], [2.67, 0.268, 8.141], [2.783, 8.299, 11.449], [0.658, 10.172, 4.872], [7.779, 0.601, 9.192], [5.162, 7.768, 11.416], [10.459, 0.799, 4.128], [7.11, 8.492, 10.388], [4.558, 1.889, 1.027], [7.956, 12.066, 0.533], [11.773, 11.259, 0.551], [7.137, 11.465, 5.412], [8.779, 8.832, 1.572], [3.135, 10.366, 7.604], [10.088, 8.527, 11.955], [9.897, 2.864, 11.978], [3.085, 0.277, 4.501], [10.654, 10.523, 10.986], [7.48, 4.077, 10.182], [2.346, 2.447, 0.896], [8.575, 12.227, 7.155], [9.263, 5.4, 2.63], [0.953, 1.191, 6.82], [3.427, 10.726, 1.645], [3.782, 3.832, 3.647], [4.984, 11.197, 10.85], [8.388, 3.971, 4.273], [2.992, 10.441, 5.297], [4.895, 6.152, 8.367], [10.003, 2.551, 7.18], [1.32, 7.331, 9.776], [0.422, 8.446, 6.374], [12.127, 10.877, 9.237], [9.352, 5.499, 9.507], [1.251, 4.739, 6.314], [10.638, 7.773, 7.007], [7.277, 7.652, 4.985], [4.372, 7.06, 2.512], [5.209, 10.624, 8.584], [10.057, 5.591, 7.317], [9.438, 8.458, 5.151], [0.675, 1.929, 10.452], [5.027, 9.265, 2.522], [8.068, 5.576, 0.652], [4.612, 5.596, 12.003], [10.379, 2.976, 4.919], [7.502, 2.32, 2.971], [4.44, 0.234, 2.641], [7.689, 3.388, 0.026], [2.87, 10.662, 11.651], [4.176, 7.08, 6.419], [9.942, 7.543, 3.115], [2.219, 9.637, 3.282], [2.197, 3.642, 9.982], [4.522, 1.753, 7.805], [5.949, 5.633, 1.508], [5.647, 3.486, 2.231], [8.642, 6.969, 11.131], [12.083, 4.538, 4.574], [1.564, 12.14, 10.162], [6.513, 8.703, 0.932], [10.742, 11.344, 7.362], [11.403, 4.652, 12.031], [12.013, 4.438, 7.971]]}}, "run_times": ["melt and quenches on learned NEPs in LAMMPS, and an anneal on PET-MAD-S 1.6, 6 runs (151 atoms): 6,267 to 8,680 s each on 4 vCPUs (AMD EPYC, Intel Xeon).", "r²SCAN+rVV10 relaxation in VASP, 6 runs (151 atoms): 478 to 954 s each on 16 vCPUs (AMD EPYC).", "r²SCAN response to a field in VASP, 4 runs (151 atoms): 418 to 770 s each on 16 vCPUs (AMD EPYC, Intel Xeon).", "r²SCAN+rVV10 force constants in VASP, 4 runs (151 atoms): 453 to 715 s each on 16 vCPUs (AMD EPYC, Intel Xeon).", "r²SCAN+rVV10 elastic constants in VASP, 6 runs (151 atoms): 557 to 1,004 s each on 16 vCPUs (AMD EPYC).", "HSE06 levels in VASP, 4 runs (151 atoms): 67 to 82 s each on 16 vCPUs (AMD EPYC).", "r²SCAN optical spectrum in VASP, 4 runs (151 atoms): 163 to 344 s each on 16 vCPUs (AMD EPYC)."]}